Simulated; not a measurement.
{"formula": "MgNi3Ge2", "space_group": "P6_3/mmc", "property": "plasma frequency and Fermi velocity", "method": {"name": "r²SCAN", "program": "The DFT code and BoltzTraP2 26.3.1", "known_error": "In our tests on 28 metals, its plasma frequencies missed the measured ones by 13% in the median and were mostly too high, most of all in the magnets Fe and FeSn, at 1.7 and 2.6 times the measured."}, "notes": ["BoltzTraP2 interpolated the bands from 714 irreducible k-points. The sums over the Fermi surface are at 300 K, without spin–orbit coupling. The plasma frequency is Drude's, unscreened. All electrons are taken to have one mean free path λ, which isn't calculated. Correlations that make electrons heavier are left out."], "structure": {"cell": {"a": 4.023, "c": 11.194}, "sites": [["Mg", "2b", 0, 0, 0.25], ["Ni", "2a", 0, 0, 0], ["Ni", "4f", "1/3", "2/3", 0.1202], ["Ge", "4f", "1/3", "2/3", 0.5972]], "relaxed_in": "r²SCAN", "starting_structure": "a calculated one from the Alexandria database"}, "values": {"plasma_frequency_eV": 5.39, "rms_fermi_velocity_1e5_m_per_s": 5.49, "resistivity_times_mean_free_path_1e-16_ohm_m2": 10.3, "lowest_plasma_frequency_eV": 4.05, "highest_plasma_frequency_eV": 5.94, "resistivity_times_mean_free_path_along_best_axis_1e-16_ohm_m2": 8.97, "resistivity_times_mean_free_path_along_worst_axis_1e-16_ohm_m2": 14.8}, "ground_state": {"method": "r²SCAN", "program": "dft", "energy_above_hull_meV_per_atom": 38, "magnetic_order": "none"}, "notes_on_the_results": {"notes": ["The plasma frequency is 5.94 eV in the ab plane and 4.05 along c, with a root mean square of 5.39. On their own k-mesh, these sums have 0.48 states per eV and atom at the Fermi level.", "The resistivity times λ is 8.97 × 10⁻¹⁶ Ω m² in the ab plane and 14.8 along c, with a harmonic mean of 10.3."]}, "run_times": {"this_property": ["r²SCAN single point with band energies (12 atoms, 400 k-points, bands at 57 k-points): 20 s on 4 vCPUs (Intel Xeon).", "r²SCAN single point with band energies, 6 runs (12 atoms, 400 k-points): from 13 s (bands at 120 k-points) to 24 s (bands at 714 k-points) on 16 vCPUs (AMD EPYC), summing to 1.9 min.", "BoltzTraP2, band interpolation and Boltzmann transport, 4 runs (12 atoms, 9 bands): from 9 s (57 irreducible k-points) to 14 s (714 irreducible k-points) on 4 vCPUs (AMD EPYC), summing to 46 s.", "Together these used 36 vCPU-minutes."]}}